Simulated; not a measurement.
{"formula": "Rh2IrS6", "space_group": "C2/m", "property": "optical response and colour of a metal", "method": {"name": "r²SCAN", "program": "dft", "known_error": "In our tests on 21 metals, its reflectance near 633 nm missed the measured one by 4 percentage points in the median, but by 19 to 28 in copper, TiN and AuAl₂, and in an earlier test by 38 in VN."}, "notes": ["The spectrum is that of independent particles, without local fields or spin–orbit coupling. The free electrons' damping isn't calculated, but taken as 0.1 eV. The transitions between bands are smeared by 0.1 eV, and their lifetimes, which would smooth peaks and dips, are left out.", "A reflectance is a flat surface's at normal incidence, and the colour is that of its mirror reflection in daylight. They and ε are means over polarisations. The film is free-standing and has that mean ε, and the sunlight is AM1.5G. The sphere is far smaller than the wavelength, and a value for a range is a mean over photon energy.", "The lowest plasmon is taken as the first energy at which ε₁ rises through zero with an ε₂ under 2, or under 5 if that zero is sharp. The strongest peak of energy loss can lie far higher. Over 8 eV ε₁ often grazes zero, so the plasmon can be many eV wide, and another zero could have counted. Its energy hasn't been tested against measurement."], "values": {"unscreened_plasma_energy_of_free_electrons_eV": 1.76, "least_unscreened_plasma_energy_over_polarisations_eV": 1.33, "polarisation_of_plasmon_and_onset": "in the direction in which the crystal conducts best", "lowest_plasmon_eV": 22.86, "interband_onset_eV": 0.38, "reflectance_percent": {"450 nm": 50, "550 nm": 48, "633 nm": 44, "650 nm": 43}, "permittivity_at_633_nm": {"ε1": 20, "ε2": 12}, "interband_ε2": {"0.5 eV": 3.9, "0.75 eV": 14, "1 eV": 15, "1.25 eV": 12, "1.5 eV": 11, "2 eV": 13, "3 eV": 17, "5 eV": 10}, "colour_CIELAB": {"L*": 75, "a*": -3, "b*": -2, "C*": 3}, "sunlight_absorbed_by_an_opaque_piece_percent": 55, "daylight_through_a_10_nm_film_percent": 22, "width_of_hyperbolic_range_eV": 0.1, "absorption_of_a_small_sphere_in_water_um2_per_um3": {"400 to 700 nm": 7.7, "700 to 1350 nm": 2.9}, "mean_interband_ε2_from_800_to_2500_nm": 12}, "structure": {"cell": {"a": 17.717, "b": 3.557, "c": 4.673, "beta": 90.18}, "sites": [["Rh", "4i", 0.3403, 0, 0.5124], ["Ir", "2a", 0, 0, 0], ["S", "4i", 0.1222, 0, 0.1973], ["S", "4i", 0.2191, 0, 0.7413], ["S", "4i", 0.4594, 0, 0.2978]], "relaxed_in": "r²SCAN", "starting_structure": "a calculated one from the Open Quantum Materials Database"}, "ground_state": {"method": "r²SCAN", "program": "dft", "energy_above_hull_meV_per_atom": 43, "magnetic_order": "none"}, "notes_on_the_results": {"notes": ["The free electrons' plasma energy is 1.76 eV (2.2 along b, 1.6 at 25° from c and 1.3 at 25° from a). The plasmon is given for light polarised in the direction in which the crystal conducts best. That polarisation's ε₁ first rises through zero at 0.49 eV, but with an ε₂ of 6.9 that is too damped to count as a plasmon. The lowest zero that is sharp, or has little loss, is the plasmon at 22.86 eV.", "Up to 8 eV, the mean ε₂ of the transitions between bands has local peaks of 16 at 0.9 eV and 23 at 2.5 eV. For light polarised in the direction in which the crystal conducts best, the ε₂ of the transitions between bands first reaches 1 at 0.38 eV. A clear window, in which it stays under 1 just above the plasmon, is looked for only where the plasmon lies under 5 eV.", "At 633 nm, depending on the polarisation, the reflectance runs from 42 to 48%, a contrast of 6 points.", "The absorption of a small sphere of it in water has no strong, clear peak between 0.5 and 5 eV, but rises to 51 μm² per μm³ by 5 eV. The sphere's plasmon needs ε₁ near −3.5 and a small ε₂.", "From 0.3 eV, the lowest energy that is looked at, to 0.40 eV the crystal is hyperbolic: ε₁ is negative for one polarisation and positive for another, and in both larger in size than ε₂. The loss matters least at 0.30 eV, where ε is −31 + 17i along b and 18 + 6.9i at 13° from a. Its upper end is set by the negative ε₁, and just beyond it ε is −8.0 + 8.3i along b."]}, "run_times": {"this_property": ["r²SCAN single point with independent-particle optics (9 atoms, 400 k-points, 104 bands, k·p interpolation between the k-points): 3.0 min on 4 vCPUs (Intel Xeon)."]}}